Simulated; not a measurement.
{"formula": "NaTbSi2O6", "space_group": "P-1", "property": "relaxed structure and formation energy", "method": {"name": "r²SCAN", "program": "our DFT code", "known_error": "On compounds of trivalent lanthanides with 4f in the core in our tests, it missed measured volumes by 1.5% and five formation enthalpies by 0.1 eV per atom on average. Its competing phases and elements may have used any of our builds. Put on one zero, their energies agreed within 0.13 meV per atom in nine of ten, but about one magnetic run in fifty ended in another state."}, "notes": ["A learned potential took the relaxation's first steps, and DFT finished it. No distortion of lower symmetry was looked for, except any that an order of spins or orbitals brings, so the crystal may be unstable against one.", "The hull is built from a list of measured and predicted phases of these elements, in the same method. Most of those were relaxed by a learned potential and then loosely by DFT, which in a few left the potential's cell as it was.", "A label such as Na1 counts that element's sites, in the structure's order.", "The formation energy is relative to bcc Na, hcp Tb (taken without spin, though weak 5d moments would lower that metal by about 20 meV per atom in r²SCAN with 4f frozen), diamond Si and O₂ molecules.", "Tb is calculated as trivalent, with its 4f electrons held in the core, so their moment and levels are left out. Its PAW file is pslibrary's, regenerated with an added f projector that was set by agreement with VASP.", "Holding 4f in the core leaves false steps in formation energy from one lanthanide to the next. In our tests against measurement, and relative to La₂O₃, the sesquioxides in plain r²SCAN are bound too weakly by 0.4 eV for each Pr, 0.25 for Nd and 0.1 for Sm, and too strongly by up to 0.1 for Tb to Er and 0.2 for Tm. Gd's and Lu's, with 4f in the valence, are 0.15 and 0.2 too weak on that scale. The steps are smaller in alloys. The energy above the hull mostly cancels these steps. A frozen 4f shell overstates the lanthanides' contraction. In our r²SCAN tests against measured cells, insulators' volumes were typically 2% too large with Pr or Nd and 1 to 2% too small with Dy to Tm, against 0.5% too large with Y, La or Lu. Tb's filled 4f level can really lie above the anions' bands, and narrow the gap greatly. Tb₂O₃'s measured optical gap is 3.8 eV (quoted by Gillen et al., arXiv:1208.0503), while in our test HSE06 gave 5.1 with Tb's 4f shell frozen.", "The gap in r²SCAN is usually too narrow, unless a real 4f level lies inside it."], "structure": {"cell": {"a": 5.488, "b": 9.358, "c": 9.696, "alpha": 117.31, "beta": 97.05, "gamma": 100.05}, "sites": [["Na", "1a", 0, 0, 0], ["Na", "2i", 0.1677, 0.6036, 0.9372], ["Tb", "1g", 0, 0.5, 0.5], ["Tb", "2i", 0.3204, 0.7773, 0.3652], ["Si", "2i", 0.1062, 0.1177, 0.3657], ["Si", "2i", 0.227, 0.24, 0.8755], ["Si", "2i", 0.3946, 0.3614, 0.2507], ["O", "2i", 0.0188, 0.3233, 0.8347], ["O", "2i", 0.0329, 0.7565, 0.5158], ["O", "2i", 0.1053, 0.0365, 0.7883], ["O", "2i", 0.2456, 0.2887, 0.0643], ["O", "2i", 0.2609, 0.2115, 0.2829], ["O", "2i", 0.2988, 0.0504, 0.4465], ["O", "2i", 0.3063, 0.6134, 0.7272], ["O", "2i", 0.3037, 0.5258, 0.3601], ["O", "2i", 0.4978, 0.284, 0.8412]], "relaxed_in": "r²SCAN", "before_relaxation": {"source": "a calculated one from the Materials Project", "space_group": "P-1", "cell": {"a": 5.48, "b": 9.347, "c": 9.683, "alpha": 117.31, "beta": 97.04, "gamma": 100.09}, "sites": [["Na", "1a", 0, 0, 0], ["Na", "2i", 0.1652, 0.6039, 0.9371], ["Tb", "1g", 0, 0.5, 0.5], ["Tb", "2i", 0.3202, 0.7769, 0.3647], ["Si", "2i", 0.106, 0.1176, 0.366], ["Si", "2i", 0.228, 0.2405, 0.8759], ["Si", "2i", 0.3957, 0.3612, 0.2509], ["O", "2i", 0.0194, 0.3239, 0.8346], ["O", "2i", 0.0329, 0.7561, 0.5154], ["O", "2i", 0.1059, 0.0368, 0.7883], ["O", "2i", 0.2451, 0.2889, 0.0647], ["O", "2i", 0.2612, 0.211, 0.2828], ["O", "2i", 0.2986, 0.0502, 0.4471], ["O", "2i", 0.3048, 0.6143, 0.728], ["O", "2i", 0.3058, 0.5262, 0.3611], ["O", "2i", 0.4999, 0.2846, 0.8421]]}}, "values": {"formation_energy_eV_per_atom": -3.158, "energy_above_hull_meV_per_atom": 1, "band_gap_eV": 4.92, "gap_is_direct": false, "least_direct_gap_eV": 4.97, "density_g_per_cm3": 3.93, "volume_Å3_per_atom": 14.13, "magnetic_order_without_4f_moments": "none", "dimensions_of_bonding": 3, "is_polar": false, "nearest_neighbours_Å": {"Si–O": 1.59, "Tb–O": 2.22, "Na–O": 2.28}, "neighbours": {"Na1": "6 O (2 at 2.35, 2 at 2.55 and 2 at 2.56 Å)", "Na2": "5 O at 2.28 to 2.64 Å [2 more O at 3.21 to 3.22 Å]", "Tb1 and Tb2": "6 O at 2.22 to 2.34 Å [TbO₆ octahedron, angles 74 to 106°]", "Si1, Si2 and Si3": "4 O at 1.59 to 1.66 Å [SiO₄ tetrahedron, angles 100 to 117°]", "O1": "1 Si at 1.60 Å, 1 Tb at 2.22 Å and 2 Na at 2.28 and 2.41 Å", "O2, O6 and O8": "1 Si at 1.61 to 1.63 Å and 2 Tb at 2.31 to 2.34 Å", "O3 and O5": "2 Si at 1.64 to 1.65 Å (142 to 160° apart) and 1 Na at 2.35 to 2.56 Å", "O4": "2 Si at 1.65 and 1.66 Å (155° apart) and 2 Na at 2.55 and 2.64 Å", "O7 and O9": "1 Si at 1.59 Å, 1 Tb at 2.23 to 2.26 Å and 1 Na at 2.29 to 2.32 Å"}, "shortest_distances_of_other_pairs_Å": {"Si–Si": 3.11, "Na–Si": 3.13, "Na–Na": 3.18, "Tb–Si": 3.39, "Na–Tb": 3.61, "Tb–Tb": 3.69}, "lowest_mixture_of_other_formulas": [{"formula": "NaTbSiO4", "space_group": "Pnma", "share_of_atoms": 0.7, "formation_energy_eV_per_atom": -3.217, "structure_is_by_analogy": true}, {"formula": "SiO2", "space_group": "P3_221", "share_of_atoms": 0.3, "formation_energy_eV_per_atom": -3.021, "structure_is_from": "the Materials Project"}], "energy_above_that_mixture_meV_per_atom": 1}, "notes_on_the_results": {"notes": ["Through its 6 O, Na1 shares edges with 6 Si, and corners with 2 Na (Na–O–Na 93°). Through its 5 O, Na2 shares edges with 1 Na, 1 Tb and 1 Si, and corners with 1 Na (Na–O–Na 93°), 2 Tb and 4 Si. Through its 6 O, Tb1 shares edges with 2 Tb, and corners with 2 Na and 6 Si. Through its 6 O, Tb2 shares edges with 1 Na and 2 Tb, and corners with 1 Na and 6 Si. Through its 4 O, Si1 shares an edge with 1 Na, and corners with 4 Tb and 2 Si (Si–O–Si 142 to 160°). Through its 4 O, Si2 shares edges with 2 Na, and corners with 2 Na, 2 Tb and 2 Si (Si–O–Si 142 to 155°). Through its 4 O, Si3 shares an edge with 1 Na, and corners with 2 Na, 3 Tb and 2 Si (Si–O–Si 155 to 160°).", "Another structure of this formula, one from the Materials Project in space group P2_1/c, lies 3 meV per atom below the crystal, which counts as a tie, and its volume is about 6% smaller.", "The relaxed crystal is itself among the listed phases, one from the Materials Project, and the Materials Project or the COD lists a sample in its space group.", "No moments survive from a start with parallel spins.", "The band gap is indirect, from the zone-boundary point k = (0, 0.5, 0) to Γ. The least direct gap lies at Γ. Here k is in the reciprocal axes of the conventional cell."]}, "run_times": {"relaxation_and_ground_state": ["The learned potential PET-OMat, first guess at the structure, which DFT may not use (30 atoms): 12 s on 4 vCPUs (AMD EPYC).", "Our DFT code, r²SCAN single point, 2 runs (30 atoms): 32 s (36 k-points, spin-polarised) and 42 s (96 k-points) on 4 vCPUs.", "Our DFT code, r²SCAN relaxation (30 atoms, 36 k-points, 6 steps): 51 s on 4 vCPUs (Intel Xeon 6975P-C).", "Our DFT code, r²SCAN single point with band energies, 2 runs (30 atoms, 36 k-points): 9 s (bands at 29 k-points) and 24 s (bands at 112 k-points) on 16 vCPUs (AMD EPYC).", "Together these used 18 vCPU-minutes."]}}